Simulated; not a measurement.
{"property": "core-level binding energies and their shifts (XPS)", "surface": "α-cristobalite SiO₂(101) with 4.9 single silanols per nm²", "species": "VOCl3 (trichlorooxovanadium), adsorbed whole. Its V is bonded to 1 O of the surface. It accepts 2 hydrogen bonds.", "structure_from": "r²SCAN+rVV10 in our DFT code relaxed it, after a search with a learned potential. It's the lowest structure found in which the adsorbate stays whole, and its reactions, which may lead lower, weren't searched for. In that functional it lies at -0.53 eV from the clean slab and the free adsorbate.", "series": ["Core levels after adsorption of compounds of V on α-cristobalite SiO₂(101) with 4.9 single silanols per nm², changing the ligands", "Core levels after adsorption of VOCl3 on the metals, nitrides and oxides that meet in selective deposition, changing the surface"], "slab": "The slab was cut from the bulk crystal, with two sheets of tetrahedra. Its lowest layers are held at the bulk's places, and their cut bonds are capped with H. Its top was annealed with the learned potential PET-MAD-S 1.6, and r²SCAN+rVV10 then chose among several forms. Here its cell has 65 O, 32 Si, 16 H, V and 3 Cl in all, on 1.63 nm², which makes 0.61 of the added species per nm².", "definition": "A binding energy is the energy that takes one electron out of that atom's core shell, with the other electrons relaxed and the nuclei held, as in the main line of an X-ray photoelectron spectrum (XPS). It counts from the clean face's vacuum level, with the substrate's own lines held where they are on the clean face, as spectra are aligned in practice. A measured spectrum counts from the sample's Fermi level, and so lies several eV lower, so it's the distances between the lines here, the substrate's included, that compare with one. A shift is this line less the other, so that a positive one is a higher binding energy. Its initial-state part is the change in the depth of the shell's Kohn–Sham level without a hole, and its final-state part is the rest, which is negative where the hole is better screened. Satellites, multiplets and vibrations are left out.", "method": "Plane-wave PAW DFT in VASP 6.6.1, in r²SCAN, HSE06 and PBEsol, all on that one structure, with a cutoff of 450 eV, real-space projectors, Gaussian smearing of 0.05 eV, the Γ point, and the Coulomb kernel cut off across the vacuum. The PAW files are O, Si_GW, H, V_sv and Cl_GW. Each energy is the difference of two self-consistent total energies, with and without the hole (ΔSCF). The hole is spherical and has no spin, and the rest of the core is frozen. The runs have no spin. The electron leaves the slab. Our own classical correction turns the thin slab, with a hole in every cell, into a thick solid with one hole. It treats the hole as a charge in a layered dielectric (after Komsa and Pasquarello, Phys. Rev. Lett. 110, 095505, 2013), whose permittivity is the slab's own answer to a field in r²SCAN. With a hole the bands' fillings are held, with few or no empty bands, so VASP's warnings of too few bands and of their order are expected. The energy is minimised until a step gains under 3 meV, or for at most 16 steps (twice, if those still gain over 30), in PBEsol from the ground state's orbitals, and then in each other functional from the last one's. That aims at the state which grows out of the ground state, though where the hole pulls an empty level down, electrons can drift into it. Charges are Bader's, from critic2, and count the hole's own. They're only a rough guide to a shift, since a hole makes its atom's basin swell, and the border between two atoms of one element moves easily. So a species' gain of Bader electrons overstates what the hole draws from the slab, most of all where its atom is bonded to the surface. A bond here is a distance within about 0.4 Å of the sum of two covalent radii.", "scale": "The calculation gives only differences, so each functional is made to match one measured line of each element, which no shift depends on: V 2p3/2 at 512.1 eV from the Fermi level in vanadium (as given by the X-Ray Data Booklet), with HSE06 made to match r²SCAN on VOCl3 gas instead; Cl 2p3/2 at 207.39 eV in HCl gas (as given by Beach, 1985); O 1s at 539.9 eV in H2O gas (as given by Ozaki et al., 2016); Si 2p3/2 at 107.1 eV in SiH4 gas (our estimate from the 107.3 eV that Ozaki et al., 2016 give for Si 2p, which we take for the doublet's centre). ", "known_errors": "Our lab check was on OH, water and small molecules on oxides, half of them on TiO₂. r²SCAN missed 14 measured shifts between two lines of one element in one sample by 0.30 eV on average, or 11% of their mean size (HSE06 by 0.31 eV and PBEsol by 0.29 eV), and by 1.1 at most, and had the right sign in 14 of the 14 of 0.2 eV or more. It missed 4 distances between lines of unlike elements by 0.34 eV on average, or 0.16% (HSE06 by 0.26 eV and PBEsol by 0.53 eV), and by 0.5 at most. That met our own marks. It had no case like this one, with such a species on this sort of substrate, so these values' errors may be larger. A transition metal's own line in a compound is less sure: r²SCAN missed 6 measured shifts of Ti, Cr, Fe and Co between gases by 0.45 eV on average, or 18% (HSE06 by 0.30 eV). The scale of V is set in a metallic crystal, and carries over to other materials less well. On such scales r²SCAN's binding energies of gases were off from measurements by -0.1 to +0.1 eV for Sn, -1.2 to -0.3 eV for Ti, -1.1 to -0.3 eV for Cr, +0.3 to +0.4 eV for Fe and +0.2 to +0.9 eV for Co (at most 0.3%), and no other element was tested. A distance between such a line and another element's has that error too, and shifts between like compounds should be surer. On the molecules by which we chose the PAW files, r²SCAN's shifts differed on average from those of all-electron PySCF, whose whole core relaxes, by 0.21 eV for V (5%; 2 molecules; 0.01 eV in the final-state part alone), 0.09 eV for Cl (3%; 7 molecules; 0.03 eV in the final-state part alone), 0.03 eV for O (2%; 8 molecules; 0.05 eV in the final-state part alone) and 0.18 eV for Si (7%; 6 molecules; 0.11 eV in the final-state part alone). In tests on a few insulators and semiconductors, a line moved by 0.03 eV on average and 0.16 at most with the holes twice as far apart, at the same coverage (21 holes, in PBEsol); by 0.03 eV on average and 0.10 at most with a thicker slab (9 holes, in PBEsol); by 0.01 eV on average and 0.08 at most with a finer k-mesh (15 holes, in PBEsol); by 0.03 eV on average and 0.13 at most with a cutoff of 600 eV and exact projectors (9 holes, in r²SCAN). Between our thin slabs of one compound, the distance of the substrate's own lines from each other varies by up to about 0.4 eV (0.7 in SrTiO₃). No shift of a surface species from a free molecule was checked against measurements, and such a one also has the error of the face's vacuum level. The lines are for this coverage, and include the field of the species in the other cells. In three PBEsol tests outside metals, a quarter of the coverage moved a line by 0.14 to 0.37 eV, or 14 to 27% of the species' change to the vacuum level. A line also depends on its structure: bonds 0.02 Å shorter moved one molecule's Hf 4f by 0.22 eV.", "substrate": {"about": "Its own lines are of a hole on one atom near the clean slab's middle, which is only 4 Å under its outermost atoms, moved by their initial-state shifts to the mean of that element's atoms there.", "binding_energy_eV": {"Si 2p3/2": {"r²SCAN": 108.64, "HSE06": 108.69, "PBEsol": 108.4}, "O 1s": {"r²SCAN": 537.97, "HSE06": 537.95, "PBEsol": 537.94}}, "electronic_permittivity_in_the_slab's_middle_in_r²SCAN": 2.2, "change_of_the_vacuum_level_from_the_clean_face's_in_r²SCAN_eV": 0.17}, "lines": [{"line": "V 2p3/2", "atom": "V1", "which_is": "V in VOCl3, bonded to O and 3 Cl, and to O of the surface", "atoms_like_it_with_itself": 1, "bond_lengths_ang": {"O": [1.57], "Cl": [2.16, 2.18, 2.22], "surface O": [2.25]}, "height_over_the_clean_face's_outermost_heavy_atom_ang": 1.6, "rerun": "So r²SCAN and HSE06 were run again from r²SCAN's own ground state, which stops sooner, with less of that transfer, and those are the values here. Where a transfer is real, the first value may be the better one. PBEsol's correction for the images takes the new dipole too. At first r²SCAN gave 523.49 eV.", "doubt": "Its energy was slow to settle, probably as electrons drifted into a level that the hole pulls down. So every functional's value may include some or all of that transfer, and a measured line may be split, or lie higher. ", "binding_energy_eV": {"r²SCAN": 523.63, "HSE06": 523.69, "PBEsol": 523.04}, "shifts": [{"from": "free VOCl3's V bonded to O and 3 Cl", "eV": {"r²SCAN": -0.8, "HSE06": -0.74, "PBEsol": -0.88}, "initial-state_part_in_r²SCAN_eV": 0.16, "final-state_part_in_r²SCAN_eV": -0.96}], "in_r²SCAN": {"bader_charge_without_and_with_the_hole_e": [2.03, 1.72], "species'_gain_of_bader_electrons_with_the_hole": 0.2, "correction_for_the_hole's_images_already_included_eV": 2.23}}, {"line": "Cl 2p3/2", "atom": "Cl2", "which_is": "Cl in VOCl3, bonded to V", "atoms_like_it_with_itself": 3, "bond_lengths_ang": {"V": [2.22]}, "hydrogen_bonds": ["accepted from O, 2.51 Å from the H"], "height_over_the_clean_face's_outermost_heavy_atom_ang": 2.2, "binding_energy_eV": {"r²SCAN": 204.95, "HSE06": 204.99, "PBEsol": 204.94}, "shifts": [{"from": "free VOCl3's Cl bonded to V", "eV": {"r²SCAN": -1.28, "HSE06": -1.27, "PBEsol": -1.3}, "initial-state_part_in_r²SCAN_eV": -0.54, "final-state_part_in_r²SCAN_eV": -0.74}], "in_r²SCAN": {"bader_charge_without_and_with_the_hole_e": [-0.5, 0.1], "species'_gain_of_bader_electrons_with_the_hole": 0.1, "correction_for_the_hole's_images_already_included_eV": 2.26}}, {"line": "O 1s", "atom": "O3", "which_is": "O in VOCl3, bonded to V", "atoms_like_it_with_itself": 1, "bond_lengths_ang": {"V": [1.57]}, "hydrogen_bonds": ["accepted from O, 2.11 Å from the H"], "height_over_the_clean_face's_outermost_heavy_atom_ang": 0.9, "binding_energy_eV": {"r²SCAN": 537.57, "HSE06": 537.7, "PBEsol": 537.57}, "shifts": [{"from": "the substrate's own line", "eV": {"r²SCAN": -0.4, "HSE06": -0.25, "PBEsol": -0.37}, "initial-state_part_in_r²SCAN_eV": 1.18, "final-state_part_in_r²SCAN_eV": -1.58}, {"from": "free VOCl3's O bonded to V", "eV": {"r²SCAN": -0.89, "HSE06": -0.89, "PBEsol": -0.94}, "initial-state_part_in_r²SCAN_eV": -0.05, "final-state_part_in_r²SCAN_eV": -0.84}], "in_r²SCAN": {"bader_charge_without_and_with_the_hole_e": [-0.68, -0.46], "species'_gain_of_bader_electrons_with_the_hole": 0.13, "correction_for_the_hole's_images_already_included_eV": 2.24}}, {"line": "O 1s", "atom": "O4", "which_is": "surface O bonded to H and Si, and to V of the species", "atoms_like_it_with_itself": 1, "bond_lengths_ang": {"H": [0.98], "Si": [1.67], "species V": [2.25]}, "hydrogen_bonds": ["donated to O, 2.15 Å from the H"], "height_over_the_clean_face's_outermost_heavy_atom_ang": -0.3, "binding_energy_eV": {"r²SCAN": 538.95, "HSE06": 538.97, "PBEsol": 538.85}, "shifts": [{"from": "the substrate's own line", "eV": {"r²SCAN": 0.98, "HSE06": 1.02, "PBEsol": 0.91}, "initial-state_part_in_r²SCAN_eV": 1.05, "final-state_part_in_r²SCAN_eV": -0.07}], "in_r²SCAN": {"bader_charge_without_and_with_the_hole_e": [-1.48, -0.93], "correction_for_the_hole's_images_already_included_eV": 2.09}}], "agreement_of_the_functionals": {"shifts_whose_sign_they_agree_on": 5, "shifts_whose_sign_they_disagree_on": 0, "their_mean_span": "0.10 eV, or 11% of the shifts' mean size"}, "clean_face's_top_atoms'_binding_energies_in_r²SCAN_eV": ["O bonded to H and Si, 0.3 Å deep: 538.52", "O bonded to 2 Si, 1.3 Å deep: 538.13", "O bonded to 2 Si, 1.9 Å deep: 538.04", "O bonded to 2 Si, 2.9 Å deep: 537.98"], "structure": {"about": "In Å, with z along the outward normal. The atoms with lines are numbered, and the rest of the species and the slab's nearest atoms follow.", "cell_ang": [[12.857, 0.0, 0.0], [-2.052, 12.692, 0.0], [0.0, 0.0, 22.0]], "atoms": ["V1 0.00 0.00 0.00", "Cl2 1.78 1.18 0.58", "O3 -1.05 0.88 -0.76", "O4 1.24 -0.09 -1.87", "Cl -0.82 -0.08 2.00", "Cl -0.29 -2.11 -0.47", "H 2.17 0.09 -1.67", "Si 0.95 -0.68 -3.40", "H -2.04 2.66 -1.33", "H 1.38 3.06 -1.04", "O 1.46 0.44 -4.44", "O 1.79 -2.03 -3.57", "O -0.60 -1.03 -3.60", "O -1.95 1.15 -3.57", "O -2.62 3.15 -1.92", "O 4.32 0.23 -1.64", "O 3.43 1.87 -3.38", "O 0.72 3.56 -1.53", "Si 2.25 1.86 -4.48", "O 0.62 -4.37 -2.93", "Si -2.08 -0.42 -3.89", "H 4.72 -0.62 -1.44", "Si -2.81 2.51 -3.41"]}, "run_times": ["the ground state of a slab in VASP, in PBEsol and then r²SCAN and then HSE06, with its answer to a field (117 atoms): 1,399 s on 16 vCPUs (AMD EPYC).", "a core hole of a slab in VASP, in PBEsol and then r²SCAN and then HSE06, 4 runs (117 atoms): 772 to 1,459 s each on 16 vCPUs (AMD EPYC, Intel Xeon).", "a core hole of a slab in VASP, in r²SCAN and then HSE06 (117 atoms): 1,521 s on 16 vCPUs (AMD EPYC)."]}